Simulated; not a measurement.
{"formula": "Ti2RhPdGa2", "space_group": "P-6m2", "property": "orbital make-up of the electronic states", "method": {"name": "r²SCAN, with Löwdin's projections of the states", "program": "our DFT code", "known_error": "In our tests on 61 crystals, our DFT code and VASP agreed within 0.05 eV on a centre and 1 point on a share nine times in ten, but another choice of orbitals often changes a share by 10 to 60% of itself, and typically moves a centre by 0.1 eV, or by 0.3 for an early metal's d and 0.7 for a metal's p."}, "notes": ["Our DFT code projects the states on free atoms' orbitals, made orthogonal by Löwdin's method, and our own script averages over energy, so counts and shares are approximate.", "A shell's centre is the mean energy of the middle 80% of its filled states, over all its element's atoms, and its marks are the means around their 10% and 90% points. Its count includes its share of the bonds, so a formally empty shell has one too.", "Energies are from the Fermi level, and states are counted down to −12 eV, or −17 for Ti 3d, Ga 4s and Ga 4p. A shell may have gaps between its marks, so its centre is a mean and needn't be a level. Weight in a distant band can pull a mark far out, and the centre too.", "Densities of states are of both spins, and are converged to about 5%, except beside narrow peaks and in dips. Those at the Fermi level are averaged over about 0.1 eV, so beside a steep edge they take in its tail.", "The rest of the states lies in shells that aren't named, such as most elements' outer s, or in no orbital, as between the atoms. Most metals' empty p shells aren't projected on, so their neighbours' counts and shares take in part of that weight."], "structure": {"cell": {"a": 4.405, "c": 5.259}, "sites": [["Ti", "2g", 0, 0, 0.2412], ["Rh", "1c", "1/3", "2/3", 0], ["Pd", "1f", "2/3", "1/3", 0.5], ["Ga", "1d", "1/3", "2/3", 0.5], ["Ga", "1e", "2/3", "1/3", 0]], "relaxed_in": "r²SCAN", "starting_structure": "a calculated one from the Open Quantum Materials Database"}, "values": {"filled_shells": {"Ti 3d": {"electrons_per_atom": 2.9, "centre_eV": -1.81, "lower_mark_eV": -5.1, "upper_mark_eV": -0.3}, "Rh 4d": {"electrons_per_atom": 8.3, "centre_eV": -3.06, "lower_mark_eV": -4.7, "upper_mark_eV": -1.4}, "Pd 4d": {"electrons_per_atom": 9.2, "centre_eV": -4.06, "lower_mark_eV": -5.4, "upper_mark_eV": -2.4}, "Ga 4s": {"electrons_per_atom": 1.2, "centre_eV": -7.44, "lower_mark_eV": -9.0, "upper_mark_eV": -3.0}, "Ga 4p": {"electrons_per_atom": 2.4, "centre_eV": -3.36, "lower_mark_eV": -6.1, "upper_mark_eV": -0.8}}, "states_at_the_fermi_level_per_eV_per_atom": 0.49, "mean_states_per_eV_per_atom_in_ranges_from_the_fermi_level": {"−1.5 to 0 eV": 0.63, "−0.3 to 0 eV": 0.46, "0 to 0.3 eV": 0.59, "0 to 1.5 eV": 0.82}, "shares_at_the_fermi_level_percent": {"Ti 3d": 60, "Ga 4p": 15, "Rh 4d": 13, "Pd 4d": 6, "Ga 4s": 2, "the rest": 5}, "states_at_the_fermi_level_per_eV_per_atom_of_its_element": {"Ti 3d": 0.88, "Rh 4d": 0.37, "Pd 4d": 0.16, "Ga 4s": 0.034, "Ga 4p": 0.22}}, "ground_state": {"method": "r²SCAN", "program": "our DFT code", "energy_above_hull_meV_per_atom": 7, "magnetic_order": "none"}, "notes_on_the_results": {"notes": ["Within 1.5 eV of the Fermi level the density of states, per eV and atom and averaged over about 0.1 eV, is highest (1.25) at +1.15 eV. Within 1.5 eV of the Fermi level it is lowest (0.45) at −0.10 eV."]}, "run_times": {"this_property": ["Our DFT code, r²SCAN single point with density of states (6 atoms, 567 k-points, 3,757-point k-mesh for the density of states): 42 s on 4 vCPUs (AMD EPYC)."]}}